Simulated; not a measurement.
{"formula": "AgVP2Se6", "space_group": "P1", "property": "band gap and magnetic moments under pressure", "method": {"name": "r²SCAN+rVV10, from cells of slightly less and more volume with the shape and atoms relaxed, at 0 K", "program": "dft", "known_error": "In our tests of r²SCAN on nine mostly stiff crystals without moments, the gap's dE/d ln V was on average 1.0 eV from the measured one and its dE/dP 7 meV per GPa, though a soft crystal's error per GPa can be many times that, and those tests say nothing of a magnet's slopes."}, "notes": ["Its molecules, chains or layers are only weakly bound to one another, so the modulus, and any slope per GPa, is rough.", "The remaining notes are on the crystal's structure and ground state.", "Without a U, the gap in r²SCAN+rVV10 of a compound with moments on an open d shell can be several times too narrow.", "r²SCAN+rVV10 can choose the wrong magnetic order, or give one to a crystal that really has none."], "caution": "Some of these results are doubtful; see the notes after them.", "structure": {"cell": {"a": 6.313, "b": 6.318, "c": 7.022, "alpha": 81.91, "beta": 73.29, "gamma": 60.95}, "sites": [["Ag", "1a", 0, 0, 0], ["V", "1a", 0.6994, 0.7005, 0.9998], ["P", "1a", 0.3044, 0.3454, 0.1645], ["P", "1a", 0.3992, 0.3553, 0.8364], ["Se", "1a", 0.08, 0.3854, 0.7493], ["Se", "1a", 0.3068, 0.9992, 0.2553], ["Se", "1a", 0.4654, 0.6709, 0.7554], ["Se", "1a", 0.5928, 0.3883, 0.2455], ["Se", "1a", 0.7404, 0.0046, 0.7371], ["Se", "1a", 0.9214, 0.657, 0.2596]], "relaxed_in": "r²SCAN+rVV10", "starting_structure": "a measured one from the Crystallography Open Database"}, "values": {"gap_slope_with_pressure_meV_per_GPa": -59.2, "gap_slope_with_log_volume_eV": 1.52, "least_direct_gap_slope_with_log_volume_eV": 0.53, "log_moment_slope_with_log_volume": 0.1, "hydrostatic_bulk_modulus_GPa": 25.6}, "ground_state": {"method": "r²SCAN+rVV10", "program": "dft", "energy_above_hull_meV_per_atom": 0, "band_gap_eV": 0.51, "magnetic_order": "ferromagnetic", "kind_of_order_is_decided_in_this_method": false}, "notes_on_the_results": {"notes": ["With 2% less and more volume (steps of 0.02 in ln V), and the shape and atoms relaxed, in the same magnetic order, the pressure changes by +0.57 and −0.46 GPa, which is a bulk modulus of 25.6 GPa. Each 1% of volume changes a by 0.16%, b by 0.15% and c by 0.65%, and the angles too.", "The r²SCAN+rVV10 gap changes by −32 meV when squeezed and by +29 meV when stretched, so dE/d ln V is 1.52 eV and dE/dP is −59.2 meV per GPa.", "The least direct gap changes by −11 meV when squeezed and by +10 meV when stretched, so its dE/d ln V is 0.53 eV and its dE/dP is −20.7 meV per GPa.", "The integral of the spin density's size, which is 0.26 μB per atom, changes by −0.20% when squeezed and by +0.18% when stretched, so d ln m/d ln V is 0.10. The net moment doesn't change.", "A slope of under 1 eV in the volume is within the method's error, so even its sign is unsure.", "The remaining notes are on the crystal's structure and ground state.", "The crystal's relaxation began in space group C2 with 10 atoms in the primitive cell, and didn't keep that symmetry.", "The magnetic order is undecided, since an order that lay near or below parallel spins in rougher runs has no final run on this structure."]}, "run_times": {"this_property": ["r²SCAN+rVV10 relaxation in a fixed cell, 11 runs (40 atoms, 48 k-points, spin-polarised): from 5.3 min (4 steps) to 8.9 min (6 steps) on 16 vCPUs (AMD EPYC), summing to 78 min.", "r²SCAN+rVV10 single point, 3 runs (10 atoms, 180 k-points, spin-polarised): 30 to 34 s each on 16 vCPUs (AMD EPYC), summing to 96 s.", "r²SCAN+rVV10 single point with band energies, 3 runs (10 atoms, 180 k-points, bands at 102 k-points, spin-polarised): 43 to 48 s each on 16 vCPUs (AMD EPYC), summing to 2.3 min.", "Together these used 22 vCPU-hours."]}}